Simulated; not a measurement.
{"film": "amorphous In–Zn oxide (In:Zn = 1:3)", "defect": "one N in place of an O", "series": "N atoms in place of O in amorphous In–Zn oxide (In:Zn = 1:3), from site to site", "method": "Plane-wave PAW DFT in our DFT code, at the one k-point (¼, ¼, ¼) and at the film's own fixed lattice. r²SCAN found the structures, with the middle of a smooth cutoff at 330 eV in the searches and then at 540 eV. HSE06, DD-PBE0 and HISS are single points at those structures, at 510 eV. DD-PBE0 has 1/ε∞ = 0.252 of exact exchange, by the film's calculated ε∞, and HISS is a double range-separated hybrid. An even number of electrons was relaxed without spin, and then tested for a lower magnetic state in r²SCAN, but not in the hybrids. \"HSE06, relaxed\" is no single point, but has each structure converged again in HSE06. At each charge DFT relaxed starting structures about the site. Where a first round of those gave a form of the wanted sort, with an even number of electrons, a learned potential proposed more. The lowest form of that sort was taken, which needn't be the lowest in the cell. Where hops were searched, it then settled, step by step, into any lower minimum that it reaches with its charge kept, either over less than 0.2 eV or, if that minimum is no hop away, by a way no higher than its lowest hop. The film wasn't annealed about it. At −1 it's the ion N³⁻ at the chosen O's site, or within 2.5 Å of it. At 0 that N has one hole, and at +1 it's bonded to a neighbouring O, wherever the two then lie. A lone N with two holes, or one that is bonded to several O, wasn't searched. A single hole counts as trapped if two atoms have at least 0.45 of its spin in r²SCAN, by Hirshfeld's moments. r²SCAN tends to spread a hole, and to distort the film too little about it. It may find none where a hybrid would, and the hybrids' single points may bind one too weakly. That, or a missed form, would make the correlation energy U too low. A formation energy has the Fermi level at the same method's conduction edge, counts N from ½N₂ and O from ½O₂ at rest, and has Kumagai and Oba's correction for a charge's images. A level (q/q′) is the Fermi level at which those charges' lowest forms tie. Unless they say otherwise, levels are counted from the same method's conduction edge in the perfect cell, with its atoms at rest, so a positive one is in the band. The valence edge is that cell's highest filled level, and a level under it means that the holes would rather be in the band. Two charges' forms may lie at different places, and what is calculated from both then includes the energy of that move. The edges are from a 2×2×2 mesh through Γ. Electrons that spread over more than a quarter of the atoms are the band's, and give no value. Atoms' charges and spins, lengths and harmonic wavenumbers are r²SCAN's, the last with all but the defect's own atoms held. A free energy adds the ideal gases, those atoms' modes and an O₂'s spin states, less the chosen O's three modes for each O of the film that those atoms include or replace, and no other change in the film's vibrations or edges. To see whether the glass itself had relaxed, each of r²SCAN's forms was undone and relaxed, which can miss a gain. A form one hop away wasn't, and may include one. It's the end of a hop that was recorded, and others may end lower. In, Ga and Zn count as bonded to O, F or N within 2.65, 2.35 and 2.5 Å, and to Cl within 0.35 more. Two anions are bonded within 2.1 Å, or 2.3 with Cl. A metal's count of O leaves out an added O₂. Its bond to O is broken or made if it passes that length by 0.15 Å on both sides. Coordinates are in Å from the middle of the defect's anions, or from the O that has most of a lone hole, as are a form's distances to the chosen site and to other forms. The film's change leaves out any atom that is added or taken out, with its bonds.", "film's_making": "The film is modelled by 7 cubic, periodic and stoichiometric cells of 153 atoms, with no surface and no hydrogen of their own. A learned potential cooled each from a melt, at 30 K/ps from 1,900 to 700 K, at no pressure. Most compositions were cooled more slowly, but those like this one then tend to crystallise. 3 more of this film's cells were dropped for beginning to crystallise. r²SCAN relaxed the cells to zero pressure, though a cube keeps a shear stress of about 1 GPa, and aged them: it put a vacancy (neutral, and +2) or a proton at each O, or a hydride beside each metal atom, relaxed, undid that and relaxed again, and kept any form that was over 0.04 eV lower with no O–O or metal–metal bond. A wider search can still find lower ones. A sputtered or ALD film isn't made so, and its structure may differ.", "known_errors": "At 30 sites of ten such defects in three compositions, r²SCAN's search was repeated with up to twice the starts and other random shakes. Of their 55 forms, 51 kept their energy within 0.05 eV. The other four differed by 0.3 to 0.5 eV (20 to 35% of r²SCAN's mean gap), two each way, so a search can miss a lower form. In cells four times as large, relaxed again in r²SCAN at the lower cutoff and with no new search, 55 formation energies moved by 0.13 eV, and 39 levels by 0.12 (root mean squares; both about 9% of that gap). Those of charged added O, of two holes and of two trapped electrons moved by up to 0.5. At the same structures, 16 r²SCAN levels differed in VASP by 0.04 eV, and 47 formation energies by 0.08 (root mean squares; 3 and 6% of that gap). From each method's conduction edge, 27 two-electron levels of added O, and of N, F or Cl in an O's place, lay on average 0.60 eV higher in r²SCAN than in the RPA with G₀W₀'s edge, and 0.42 higher in HSE06 (20 and 14% of G₀W₀'s gap). DD-PBE0's and HISS's differed from the RPA's by 2 and 4% of it (root mean squares).", "lab_check": "No energy or level of this defect in an amorphous film was compared with a measurement, so those and their trends with composition are unchecked. In crystals, the enthalpies of making Zn₃N₂, GaN and InN from their metals' oxides and N₂, with O₂ given off, were compared with measured ones, at 298 K and with r²SCAN's harmonic modes. HSE06's were 8% too low (0.39 eV for each N; a root mean square), which misses our bar of 0.2 eV, DD-PBE0's 8%, r²SCAN's 6% and HISS's 3%. HSE06's changes between metals were off by 22% of the measured changes, within our bar of 50%. In crystalline ZnO, the (0/−1) level's depth under the conduction edge was compared with a measured optical threshold. HSE06's was 45% too shallow (0.95 eV), which misses our bar of 0.3 eV, r²SCAN's 72%, DD-PBE0's 30% and HISS's 27%, though a threshold can overstate a level's depth. There HSE06 puts most of the neutral form's hole on N, as is observed. The level's change between oxides is unchecked. HSE06's gap of amorphous InGaZnO₄ is 21% under measured ones, and DD-PBE0's and HISS's are 8 to 9% over.", "cell": {"atoms": "In18 Zn54 O81", "side_Å": 12.27, "film's_density_g/cm³": 6.03}, "site": "cell 2, site 141 (InZn3), an O that was chosen at random, apart from its cell's others", "that_O_in_the_perfect_film": {"its_metals_(and_how_many_O_each_has)": "Zn at 1.95 Å (4 O), Zn at 1.98 Å (4 O), Zn at 2.01 Å (4 O), In at 2.22 Å (6 O)", "Bader_charge_e": -1.27, "electron's_potential_energy_over_the_mean_at_O_eV": -0.54, "atoms_within_3.5_Å_of_it_xyz": "O 0.00 0.00 0.00; Zn 0.16 1.84 0.64; Zn -1.97 -0.02 -0.09; Zn 0.53 -1.52 1.21; In 1.39 0.05 -1.73; O 2.88 -0.45 -0.34; O -2.30 -0.11 1.91; Zn 2.72 0.32 1.42; O 0.27 -1.61 -2.71; O 2.01 2.14 1.38; O -2.70 1.47 -1.10; O 1.81 -0.97 2.59; O 0.23 1.44 -2.99; O 1.21 -3.12 0.27; O -0.14 3.36 -0.53; O -3.05 -1.40 -0.97"}, "cell's_gap_eV": {"r²SCAN": 0.87, "HSE06": 1.97, "DD-PBE0": 2.68, "HISS": 2.86, "HSE06, relaxed": 2.02}, "calculated_static_permittivity_in_the_correction": 13.3, "charges": [{"charge": "+1", "starting_structures": "33, of which 1 shared their charge with a band, or had no bond to hold it", "it_is": "N bonded to an O", "bonds": ["O–N at 1.587 Å"], "its_anions": [{"atom": "O", "its_metals_(and_how_many_O_each_has)": "Zn at 2.10 Å (5 O), In at 2.13 Å (5 O), In at 2.55 Å (6 O)", "Bader_charge_e": -0.88}, {"atom": "N", "its_metals_(and_how_many_O_each_has)": "Zn at 1.96 Å (3 O), Zn at 1.96 Å (3 O), Zn at 2.06 Å (3 O), In at 2.46 Å (5 O)", "Bader_charge_e": -0.93}], "from_the_chosen_site_Å": 1.01, "film's_change": {"furthest_move": "O by 1.42 Å", "move_over_0.5_Å": "2 O", "bonds_broken": "1 In–O and 1 Zn–O", "bonds_made": "1 Zn–O"}, "atoms_within_3.5_Å_xyz": "O 0.04 -0.35 -0.71; N -0.04 0.35 0.71; In 1.72 0.94 -0.90; Zn -1.98 0.61 0.82; Zn 0.56 -0.99 2.01; Zn 0.42 -2.42 -0.77; Zn 0.25 2.32 1.23; In -2.12 -1.24 -1.74; O 1.25 -2.55 1.04; O 0.39 2.09 -2.24; O -3.15 -0.73 -0.01; O -1.46 -2.90 -0.21; O 3.23 0.44 0.44; O -2.63 2.09 -0.28; Zn -1.59 2.19 -2.17", "its_own_atoms'_wavenumbers_cm⁻¹": [664, 585, 454, 443, 309, 256], "formation_energy_eV": {"r²SCAN": 5.6, "HSE06": 5.73, "DD-PBE0": 6.06, "HISS": 6.28, "HSE06, relaxed": 5.73}, "of_which_the_images'_correction_in_r²SCAN_eV": 0.08, "to_add_for_a_free_energy_eV": {"against": "1 bar of N₂ and 0.2 bar of O₂", "100 °C": -0.08}}, {"charge": "0", "starting_structures": "8, of which 1 shared their charge with a band, or had no bond to hold it", "its_anions": [{"atom": "N", "its_metals_(and_how_many_O_each_has)": "Zn at 1.95 Å (3 O), Zn at 1.97 Å (3 O), Zn at 1.97 Å (3 O), In at 2.25 Å (5 O)", "Bader_charge_e": -1.24, "spin": 0.56}], "atoms_with_at_least_0.1_of_the_hole's_spin": [{"atom": "N", "its_metals_(and_how_many_O_each_has)": "Zn at 1.95 Å (3 O), Zn at 1.97 Å (3 O), Zn at 1.97 Å (3 O), In at 2.25 Å (5 O)", "Bader_charge_e": -1.24, "spin": 0.56, "is_the_defect's_own_atom": true}], "from_the_chosen_site_Å": 0.03, "film's_change": {"furthest_move": "Zn by 0.37 Å", "bonds_made": "1 Zn–O"}, "atoms_within_3.5_Å_xyz": "N 0.00 0.00 0.00; Zn 0.14 1.88 0.50; Zn 0.50 -1.55 1.11; Zn -1.97 0.00 -0.06; In 1.43 0.11 -1.74; Zn 2.68 0.30 1.39; O -2.38 -0.09 1.92; O 3.04 -0.30 -0.41; O 0.26 -1.55 -2.68; O 1.98 2.14 1.31; O 1.78 -1.02 2.52; O -2.73 1.50 -1.10; O 0.21 1.48 -3.01; O 1.22 -3.15 0.23; O -0.16 3.44 -0.59; O -3.06 -1.37 -0.98", "formation_energy_eV": {"r²SCAN": 4.56, "HSE06": 4.78, "DD-PBE0": 4.79, "HISS": 4.94, "HSE06, relaxed": 4.76}}, {"charge": "−1", "starting_structures": "23", "it_is": "a nitride ion", "its_anions": [{"atom": "N", "its_metals_(and_how_many_O_each_has)": "Zn at 1.92 Å (3 O), Zn at 1.94 Å (3 O), Zn at 1.94 Å (3 O), In at 2.13 Å (5 O)", "Bader_charge_e": -1.5}], "from_the_chosen_site_Å": 0.06, "film's_change": {"furthest_move": "O by 0.40 Å"}, "atoms_within_3.5_Å_xyz": "N 0.00 0.00 0.00; Zn 0.10 1.81 0.65; Zn -1.93 -0.02 -0.11; Zn 0.42 -1.47 1.19; In 1.34 0.12 -1.65; Zn 2.63 0.30 1.43; O -2.40 -0.09 1.93; O 3.12 -0.18 -0.38; O 0.24 -1.63 -2.76; O 1.98 2.17 1.42; O 1.78 -1.02 2.61; O 1.19 -3.11 0.29; O -2.80 1.48 -1.07; O 0.15 1.50 -3.00; O -0.19 3.39 -0.50; Zn 0.52 -3.06 -1.52", "its_own_atoms'_wavenumbers_cm⁻¹": [601, 598, 479], "highest_filled_Kohn–Sham_level,_where_it's_over_the_valence_edge_and_lies_at_the_defect,_from_the_conduction_edge_eV": {"HSE06": -1.63, "DD-PBE0": -2.33, "HISS": -2.42, "HSE06, relaxed": -1.67}, "formation_energy_eV": {"r²SCAN": 3.85, "HSE06": 3.66, "DD-PBE0": 3.36, "HISS": 3.46, "HSE06, relaxed": 3.63}, "of_which_the_images'_correction_in_r²SCAN_eV": 0.1, "to_add_for_a_free_energy_eV": {"against": "1 bar of N₂ and 0.2 bar of O₂", "100 °C": -0.05}}], "between_the_charges'_forms_in_r²SCAN_Å": {"+1 and 0": 1.0, "+1 and −1": 1.0, "0 and −1": 0.1}, "levels_from_the_conduction_edge_eV": {"(+1/−1)": {"r²SCAN": -0.88, "HSE06": -1.04, "DD-PBE0": -1.35, "HISS": -1.41, "HSE06, relaxed": -1.05}, "(+1/0)": {"r²SCAN": -1.04, "HSE06": -0.95, "DD-PBE0": -1.26, "HISS": -1.35, "HSE06, relaxed": -0.97}, "(0/−1)": {"r²SCAN": -0.71, "HSE06": -1.13, "DD-PBE0": -1.44, "HISS": -1.47, "HSE06, relaxed": -1.13}}, "those_levels_over_the_valence_edge_eV": {"(+1/−1)": {"r²SCAN": -0.01, "HSE06": 0.94, "DD-PBE0": 1.33, "HISS": 1.45, "HSE06, relaxed": 0.97}, "(+1/0)": {"r²SCAN": -0.17, "HSE06": 1.03, "DD-PBE0": 1.42, "HISS": 1.51, "HSE06, relaxed": 1.05}, "(0/−1)": {"r²SCAN": 0.16, "HSE06": 0.85, "DD-PBE0": 1.24, "HISS": 1.39, "HSE06, relaxed": 0.89}}, "correlation_energy_U,_the_second_electron's_level_less_the_first's_eV": {"r²SCAN": 0.33, "HSE06": -0.18, "DD-PBE0": -0.18, "HISS": -0.13, "HSE06, relaxed": -0.15}, "stablest_of_these_charges_at_the_conduction_edge,_before_any_hop": {"r²SCAN": "−1", "HSE06": "−1", "DD-PBE0": "−1", "HISS": "−1", "HSE06, relaxed": "−1"}, "those_methods_agree_on_it": true, "formation_energy_of_this_site's_bare_vacancy,_before_any_settling_elsewhere,_by_charge_eV": {"+2": {"r²SCAN": 4.63, "HSE06": 4.95, "DD-PBE0": 5.6, "HISS": 6.16}, "0": {"r²SCAN": 4.17, "HSE06": 4.01, "DD-PBE0": 4.03, "HISS": 4.46, "HSE06, relaxed": 4.01}}, "energy_of_filling_it_from_½N₂,_with_electrons_at_the_conduction_edge_eV": {"from charge 0 to −1": {"r²SCAN": -0.31, "HSE06": -0.35, "DD-PBE0": -0.67, "HISS": -1.0, "HSE06, relaxed": -0.38}, "from charge +2 to −1": {"r²SCAN": -0.78, "HSE06": -1.3, "DD-PBE0": -2.24, "HISS": -2.7}}, "notes": ["In r²SCAN the level (+1/−1) is under the valence edge, so that charge's holes would rather be in the band.", "In r²SCAN the level (+1/0) is under the valence edge, so that charge's holes would rather be in the band."], "note_on_the_runs": "A run of rough relaxations has up to four, with the time of all and the steps of the longest.", "run_times": ["rough r²SCAN relaxations of a search, in our DFT code, 27 runs (153 atoms): 66 to 1,602 s each on 4 vCPUs (AMD EPYC, Intel Xeon).", "relaxations with a learned potential, and not DFT, 2 runs (153 atoms): 6 s each on one shared H100.", "r²SCAN relaxation and single point, in our DFT code, 4 runs (153 atoms): 186 to 477 s each on 8 vCPUs (AMD EPYC, Intel Xeon).", "single points in HSE06, DD-PBE0, HISS, with the search for lower states, in our DFT code, 3 runs (153 atoms): 47 to 138 s each on one H100.", "HSE06 relaxation and single point, in our DFT code, 3 runs (153 atoms): 25 to 46 s each on one H100.", "r²SCAN force constants by finite differences, in our DFT code, 3 runs (153 atoms): 167 to 534 s each on 8 vCPUs (AMD EPYC, Intel Xeon).", "the molecule N₂ in each method, with its modes, in our DFT code (2 atoms): 166 s on 8 vCPUs (AMD EPYC).", "the molecule O₂ in each method, in our DFT code (2 atoms): 72 s on one H200.", "rough r²SCAN relaxations of a search, in our DFT code (153 atoms): 42 s on 8 vCPUs (AMD EPYC).", "r²SCAN relaxation and single point, in our DFT code (153 atoms): 11 s on one H200.", "single points in HSE06, DD-PBE0, HISS, with the search for lower states, in our DFT code (153 atoms): 33 s on one H200.", "HSE06 relaxation and single point, in our DFT code (153 atoms): 19 s on one H200.", "single points in r²SCAN, HSE06, DD-PBE0, HISS, with the search for lower states, in our DFT code (153 atoms): 89 s on one H200.", "single points in HSE06, with the search for lower states, in our DFT code (153 atoms): 28 s on one H200."]}